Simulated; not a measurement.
{"formula": "CaLa4Cu6S10", "space_group": "P-1", "property": "spin–orbit splittings at the band edges", "method": {"name": "r²SCAN with spin–orbit coupling", "program": "dft", "known_error": "In our tests on 11 semiconductors with no atom heavier than tellurium, r²SCAN's split-off energies were typically 5% under the measured ones (in Carrier and Wei, arXiv:cond-mat/0403409), while its gaps are usually too narrow, and its spin splittings have had only one test against measurement (Sakano et al., arXiv:1205.3005)."}, "notes": ["The bands, and so the gap, were made self-consistent with spin–orbit coupling, with no atom moved.", "The crystal has an inversion, which with time reversal keeps every level twofold, so no band's spins are split.", "Coordinates of k are in the reciprocal axes of the conventional cell.", "The remaining notes are on the crystal's structure and ground state.", "r²SCAN puts Cu's and Ag's filled d levels too high, so such a compound's gap is typically 0.6 to 1.1 eV too narrow, and can close."], "values": {"r²SCAN_gap_without_the_coupling_eV": 1.79, "r²SCAN_gap_with_the_coupling_eV": 1.78, "valence_top_at": "Γ", "conduction_bottom_at": "near k = (0.12, −0.02, 0.35)", "valence_spin_splitting_meV": 0, "valence_spin_splitting_coefficient_α_eV_Å": 0, "conduction_spin_splitting_meV": 0, "conduction_spin_splitting_coefficient_α_eV_Å": 0}, "structure": {"cell": {"a": 6.647, "b": 7.354, "c": 8.931, "alpha": 95.66, "beta": 105.8, "gamma": 90.33}, "sites": [["Ca", "1a", 0, 0, 0], ["La", "2i", 0.2265, 0.4273, 0.3314], ["La", "2i", 0.4354, 0.0902, 0.7446], ["Cu", "2i", 0.0607, 0.8335, 0.4505], ["Cu", "2i", 0.161, 0.3958, 0.9274], ["Cu", "2i", 0.2725, 0.6993, 0.8476], ["S", "2i", 0.0318, 0.9046, 0.7042], ["S", "2i", 0.1774, 0.407, 0.6723], ["S", "2i", 0.1942, 0.6781, 0.0864], ["S", "2i", 0.3786, 0.207, 0.0778], ["S", "2i", 0.4131, 0.7711, 0.4989]], "relaxed_in": "r²SCAN", "starting_structure": "a guess, made by putting other elements into another crystal's structure, and relaxing or resizing it with learned potentials"}, "ground_state": {"method": "r²SCAN", "program": "dft", "energy_above_hull_meV_per_atom": 4, "magnetic_order": "none"}, "notes_on_the_results": {"notes": ["Without the coupling, neither edge is a threefold level that lies clear of the other bands, so no split-off energy is given."]}, "run_times": {"this_property": ["r²SCAN+SOC single point with band energies (21 atoms, 30 k-points, with a search for the band edges over many further k-points): 44 s on 16 vCPUs (AMD EPYC)."]}}